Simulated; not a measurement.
{"formula": "Ca3Cu3(AsO4)4", "space_group": "P2_1/c", "property": "a calculation that gave no result", "of": {"calculation": "magnetocrystalline anisotropy", "settings": {"functional": "r2SCAN", "self-consistent": false}}, "method": {"name": "magnetocrystalline anisotropy, for the crystal as relaxed in r²SCAN+U (U = 3 eV on Cu)", "program": "dft"}, "notes": ["The remaining notes are on the crystal's structure and ground state.", "In our tests on ten oxides and oxychlorides of divalent Cu, the gap in r²SCAN with a U missed measured ones by 0.4 eV on average, and was from 1.0 too narrow to 0.4 too wide.", "r²SCAN+U can choose the wrong magnetic order, or give one to a crystal that really has none."], "caution": "The crystal's structure or ground state is in some doubt; see the notes after the results.", "structure": {"cell": {"a": 9.116, "b": 5.051, "c": 16.802, "beta": 117.09}, "sites": [["Ca", "2a", 0, 0, 0], ["Ca", "4e", 0.3061, 0.0356, 0.2683], ["Cu", "2d", 0.5, 0, 0.5], ["Cu", "4e", 0.2048, 0.5234, 0.3807], ["As", "4e", 0.0375, 0.5129, 0.1591], ["As", "4e", 0.4355, 0.5096, 0.5942], ["O", "4e", 0.0332, 0.6544, 0.6436], ["O", "4e", 0.1038, 0.1515, 0.5962], ["O", "4e", 0.1482, 0.5875, 0.8513], ["O", "4e", 0.188, 0.0473, 0.7655], ["O", "4e", 0.2524, 0.5653, 0.5046], ["O", "4e", 0.4206, 0.1976, 0.9209], ["O", "4e", 0.4374, 0.6168, 0.6878], ["O", "4e", 0.5004, 0.1915, 0.6013]], "relaxed_in": "r²SCAN+U (U = 3 eV on Cu)", "starting_structure": "a measured one from the Crystallography Open Database"}, "ground_state": {"method": "r²SCAN+U", "program": "dft", "energy_above_hull_meV_per_atom": 0, "magnetic_order": "ferrimagnetic", "kind_of_order_is_decided_in_this_method": false}, "notes_on_the_results": {"notes": ["The anisotropy is not settled, since second variation couldn't be solved, and self-consistent runs alone aren't made for an order of so low a symmetry. The finest k-mesh has 18 points, with a smearing of 0.05 eV.", "The remaining notes are on the crystal's structure and ground state.", "The magnetic order is undecided, since the lowest states are too close to rank with confidence."]}, "run_times": {"this_calculation": ["r²SCAN single point with force-theorem magnetic anisotropy, stopped by an error (52 atoms, 18 k-points, spin-polarised): 2.3 min on 16 vCPUs (AMD EPYC).", "r²SCAN single point (52 atoms, 18 k-points, spin-polarised): 77 s on 16 vCPUs (AMD EPYC).", "pymatgen, Ewald sums of magnetic dipoles: 1 s on 4 vCPUs (AMD EPYC).", "Together these used 58 vCPU-minutes."]}}